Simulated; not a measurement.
{"formula": "Ta3NbRu", "space_group": "C2/m", "property": "Bader charges", "method": {"name": "r²SCAN, with Bader's analysis of the density", "program": "our DFT code", "known_error": "In our tests on over 100 crystals, our DFT code's and VASP's mean charges of an element differed by 0.01 e in the median, and by about 0.3 e at most, in perchlorates, where our DFT code's match a calculation with all the electrons."}, "notes": ["Sites are numbered by element in the order of the structure's list, and are given only where an element's atoms differ by 0.05 e or more.", "A Bader charge is not an oxidation state: in a salt it's usually smaller, and in an alloy it also counts how the atoms share the space.", "Our own script averages the atoms' charges, and gives any maximum of the density on a bond between two like atoms of a non-metal or metalloid to those atoms.", "Electrons between the atoms, as in an electride, count as an atom's unless the density has a maximum there.", "The values leave out spin–orbit coupling."], "values": {"mean_charges_e": {"Ta": 0.37, "Nb": 0.16, "Ru": -1.25}, "charges_of_unlike_sites_e": {"Ta1": 0.15, "Ta2": 0.48, "Ta3": 0.47}, "mean_basin_volumes_Å3": {"Ta": 16.6, "Nb": 16.2, "Ru": 19.2}}, "structure": {"cell": {"a": 9.764, "b": 4.565, "c": 7.911, "beta": 104.91}, "sites": [["Ta", "4i", 0.0565, 0, 0.3449], ["Ta", "4i", 0.2488, 0, 0.7558], ["Ta", "4i", 0.4408, 0, 0.1417], ["Nb", "4i", 0.3542, 0, 0.4526], ["Ru", "4i", 0.1555, 0, 0.0533]], "relaxed_in": "r²SCAN", "starting_structure": "a calculated one from the Alexandria database"}, "ground_state": {"method": "r²SCAN", "program": "our DFT code", "energy_above_hull_meV_per_atom": 50, "magnetic_order": "none"}, "run_times": {"this_property": ["Our DFT code, r²SCAN single point with Bader charges (10 atoms, 576 k-points): 26 s on 16 vCPUs (AMD EPYC)."]}}